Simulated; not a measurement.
{"formula": "ZnGeN2", "space_group": "Pna2_1", "property": "an insulator's quasiparticle gap, as photoemission measures it", "method": {"name": "G₀W₀, starting from the crystal as relaxed in r²SCAN", "program": "dft", "settings": {"start": "PBE"}, "as_run": ["G₀W₀ from PBE, by the DFT code, on the structure that r²SCAN relaxed in the DFT code, with the screening's full dependence on frequency and without spin–orbit coupling or phonons. G₀W₀'s gap includes the effect of the self-energy's off-diagonal terms."], "by_quantity": ["band gap, least direct gap: G₀W₀ from PBE"], "in_general": "One step of many-body perturbation theory corrects a starting functional's band edges for screened exchange and correlation. Excitons, phonons and spin–orbit coupling, which usually lower absorption edges, are left out. Started from r²SCAN it averaged 0.1 eV above 24 simple solids' measured gaps, and started from HSE06 0.3, scattering by 0.2. Those tests extrapolated the basis, where this calculation takes the DFT code's correction for it, and their errors needn't hold where compact d or f levels form a band edge. None of these tests had the self-energy's off-diagonal terms. The DFT code calculates the quasiparticle levels. Our own scripts extrapolate them in k-points, apply the DFT code's correction for the incomplete basis and the effect of its off-diagonal terms, interpolate the corrections onto the crystal's denser bands, and for heavy atoms may estimate spin–orbit coupling from its effect in r²SCAN.", "caveats": ["One step of GW depends on its start. From PBE it usually leaves gaps too narrow, most with shallow filled d levels, or where it more than doubles PBE's gap."]}, "caution": "Some of these results are doubtful; see the notes after them.", "values": {"band_gap_by_G₀W₀_from_PBE_in_eV": 3.41, "least_direct_gap_by_G₀W₀_from_PBE_in_eV": 3.41, "excess_of_the_least_direct_gap_over_the_band_gap_by_G₀W₀_from_PBE_in_eV": 0}, "structure": {"cell": {"a": 5.447, "b": 6.425, "c": 5.188}, "sites": [["Zn", "4a", 0.0837, 0.1246, 0], ["Ge", "4a", 0.0767, 0.6254, 0.0008], ["N", "4a", 0.0661, 0.61, 0.3595], ["N", "4a", 0.0979, 0.1403, 0.3929]], "relaxed_in": "r²SCAN", "starting_structure": "a measured one from the Crystallography Open Database"}, "notes_on_the_results": {"notes": ["G₀W₀ from PBE, by the DFT code, on the structure that r²SCAN relaxed in the DFT code, with the screening's full dependence on frequency and without spin–orbit coupling or phonons. G₀W₀'s gap includes the effect of the self-energy's off-diagonal terms.", "Band gap by G₀W₀: 3.41 eV, direct, at Γ.", "In PBE, G₀W₀'s two edge states lie 1.90 eV apart. With bare exact exchange in place of PBE's exchange and correlation they would lie 10.4 eV apart, so screening and the bands' mixing together take back 7.0 eV. The quasiparticles' weights Z are 0.77 at the top and 0.80 at the bottom.", "Convergence: 32 k-points, with the screening and the empty bands cut off at 100 eV, give an unconverged 3.15 eV between the two states that form the edges once the basis is corrected, but before the bands mix. Extrapolating the mesh, from 16 and 32 points, changes that by +0.04 eV. The DFT code's own correction for the incomplete basis, taken from two further runs on that finer mesh, one without it and one with it and with the program's own choice of bands and screening cutoff, changes it by +0.28 eV. The self-energy's off-diagonal terms, which let the bands mix, are from one more run on that mesh, and change the gap by −0.05 eV. The numerical error is about ±0.25 eV, mostly from the basis. That error's share from the basis isn't measured for this crystal, but is taken as 40% of the correction, and at least 0.25 eV. That of the mixing isn't estimated, and is left out.", "Where PBE mixes Zn's filled 3d levels into the valence top, the off-diagonal terms can undo part of that and raise the top, though no second code has checked by how much. The weights Z, the gaps between the same states and any remark on the bands' order are for the states before they mix. The compact d levels of Zn converge very slowly with the basis in GW, so where they form a band edge, the gap rests on the DFT code's correction for that basis, and may be off by a few tenths of an eV. But its accuracy isn't established for Zn, where the error may be larger. Spin–orbit coupling changes r²SCAN's gap by under 0.02 eV.", "The self-energy's off-diagonal terms, which G₀W₀ usually leaves out, are included here. They change its band gap by −0.05 eV, and that figure may be off by an amount that isn't measured for this crystal."], "on_the_method": {"caveats": ["Where PBE mixes Zn's filled 3d levels into the valence top, the off-diagonal terms can undo part of that and raise the top, though no second code has checked by how much. The weights Z, the gaps between the same states and any remark on the bands' order are for the states before they mix. The compact d levels of Zn converge very slowly with the basis in GW, so where they form a band edge, the gap rests on the DFT code's correction for that basis, and may be off by a few tenths of an eV. But its accuracy isn't established for Zn, where the error may be larger.", "The self-energy's off-diagonal terms, which G₀W₀ usually leaves out, are included here. They change its band gap by −0.05 eV, and that figure may be off by an amount that isn't measured for this crystal.", "The numerical error is about ±0.25 eV, mostly from the basis. That error's share from the basis isn't measured for this crystal, but is taken as 40% of the correction, and at least 0.25 eV. That of the mixing isn't estimated, and is left out."], "uncertainty_of_the_calculation": {"band gap": "0.25 eV"}}}, "run_times": {"this_calculation": ["G₀W₀@PBE quasiparticle energies with their ground state (16 atoms, 16 k-points, 484 bands, 100 eV screening cutoff): 2.8 min on 4 vCPUs (AMD EPYC).", "G₀W₀@PBE quasiparticle energies with their ground state (16 atoms, 32 k-points, 484 bands, 100 eV screening cutoff): 4.4 min on 16 vCPUs (AMD EPYC).", "G₀W₀@PBE quasiparticle energies without the basis correction, with their ground state (16 atoms, 32 k-points, 484 bands, 100 eV screening cutoff): 92 s on 4 vCPUs (Intel Xeon).", "G₀W₀@PBE quasiparticle energies with the basis correction, with their ground state (16 atoms, 32 k-points, 332 bands, 101 eV screening cutoff): 1.8 min on 4 vCPUs (Intel Xeon).", "G₀W₀@PBE quasiparticle energies with the basis correction and off-diagonal terms, with their ground state (16 atoms, 32 k-points, 332 bands, 101 eV screening cutoff): 3.2 min on 4 vCPUs (Intel Xeon).", "r²SCAN single point with band energies (16 atoms, 54 k-points, bands at 7 k-points): 8 s on 4 vCPUs (AMD EPYC).", "r²SCAN+SOC single point with band energies (16 atoms, 54 k-points, with a search for the band edges over many further k-points): 18 s on 16 vCPUs (AMD EPYC).", "Together these used 1.9 vCPU-hours."]}}